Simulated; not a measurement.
{"formula": "NaAgSiF6", "space_group": "P312", "property": "electric field gradients and quadrupole couplings", "method": {"name": "r²SCAN", "program": "dft", "known_error": "In our tests on 74 crystals, 83 quadrupole couplings of various elements lay typically 10% from the measured ones, and within 25% four times in five, though small ones can be far off."}, "notes": ["The gradients are for atoms at rest. Vzz is the tensor's principal value of largest size. A coupling is the size of eQVzz/h, for the isotope's tabulated quadrupole moment Q (Stone, IAEA, INDC(NDS)-0833, 2021).", "The remaining notes are on the crystal's structure and ground state.", "r²SCAN puts Cu's and Ag's filled d levels too high, so such a compound's gap is typically 1 to 2 eV too narrow, and can close."], "values": {"sites": {"Na": {"Vzz_1e21_V_per_m2": 0.27, "asymmetry": 0.0, "Vzz_axis": "along c", "isotope": "23Na", "quadrupole_coupling_size_MHz": 0.671, "highest_NQR_line_MHz": 0.336}, "Ag": {"Vzz_1e21_V_per_m2": 7.35, "asymmetry": 0.0}, "Si": {"Vzz_1e21_V_per_m2": 0.037, "asymmetry": 0.0}, "F": {"Vzz_1e21_V_per_m2": 11.8, "asymmetry": 0.41}}}, "structure": {"cell": {"a": 5.586, "c": 4.538}, "sites": [["Na", "1a", 0, 0, 0], ["Ag", "1d", "1/3", "2/3", 0.5], ["Si", "1f", "2/3", "1/3", 0.5], ["F", "6l", 0.4122, 0.0903, 0.7161]], "relaxed_in": "r²SCAN", "starting_structure": "a calculated one from the Alexandria database"}, "ground_state": {"method": "r²SCAN", "program": "dft", "energy_above_hull_meV_per_atom": 55, "magnetic_order": "none"}, "run_times": {"this_property": ["r²SCAN single point with electric field gradients (9 atoms, 324 k-points): 20 s on 4 vCPUs (Intel Xeon)."]}}